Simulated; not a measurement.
{"formula": "GaF3", "space_group": "R-3c", "property": "relaxed structure and ground state", "method": {"name": "r²SCAN", "program": "dft", "in_general": "The crystal is relaxed with density functional theory in a plane-wave PAW code, using r²SCAN, a meta-GGA functional, with spin. DFT starts from a learned potential's guess (PET-MAD or PET-OMat) where that lies near the starting structure, and from the starting structure too where the guess goes far. A few collinear magnetic orders are tried wherever a moment survives, and the relaxation keeps the starting symmetry unless such an order lowers it. All this is at 0 K, for perfectly ordered crystals, without zero-point energy, spin–orbit coupling, a Hubbard U or long-range dispersion forces."}, "structure": {"cell": {"a": 4.937, "c": 13.103}, "sites": [["Ga", "6b", 0, 0, 0], ["F", "18e", 0.3807, 0, 0.25]], "relaxed_in": "r²SCAN", "starting_structure": "a measured one from the Crystallography Open Database", "before_relaxation": {"space_group": "R-3c", "cell": {"a": 5.012, "c": 12.99}, "sites": [["Ga", "6b", 0, 0, 0], ["F", "18e", 0.3924, 0, 0.25]]}}, "values": {"volume_Å3_per_atom": 11.53, "density_g_per_cm3": 4.56, "formation_energy_eV_per_atom": -2.903, "cohesive_energy_eV_per_atom": 4.27, "band_gap_eV": 6.22, "least_direct_gap_eV": 6.24, "magnetic_order": "none"}, "measured": ["Measured at an unlisted temperature: a = 5.012 Å and c = 12.990 Å (Zeitschrift für Kristallographie - New Crystal Structures 216, 18, 2001; COD 8100893). The relaxed volume is 2.1% smaller. In the measured cell, the relaxed fractional coordinates put every atom within 0.06 Å of its measured place."], "notes_on_the_results": {"notes": ["Relaxed GaF₃: space group R-3c, 8 atoms in the primitive cell, 11.53 Å³ per atom, 4.56 g/cm³", "Neighbours: Ga has 6 F at 1.89 Å [GaF₆ octahedron]. F has 2 Ga at 1.89 Å (144° apart). The shortest Ga–Ga distance is 3.59 Å.", "Formation energy: −2.903 eV per atom, from α-Ga (space group Cmce) and F₂ molecules.", "Magnetism: no moments survive from a start with parallel spins.", "Band gap (r²SCAN): 6.22 eV, indirect, from a point near k = (0.11, 0.11, 0) to Γ. At their nearest, the two edges' k-points lie 0.28 Å⁻¹ apart. The least direct gap is 6.24 eV, at Γ. Here k is in the reciprocal axes of the conventional cell."]}, "run_times": {"this_calculation": ["r²SCAN single point, 2 runs (8 atoms): 6 s (100 k-points, spin-polarised) and 6 s (432 k-points) on 4 vCPUs (AMD EPYC).", "r²SCAN relaxation (8 atoms, 100 k-points, 6 steps): 7 s on 4 vCPUs (AMD EPYC).", "r²SCAN single point with band energies, 2 runs (8 atoms, 100 k-points): 4 s (bands at 102 k-points) and 4 s (bands at 11 k-points) on 4 vCPUs (AMD EPYC).", "Together these used 1.8 vCPU-minutes."]}}